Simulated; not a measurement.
{"formula": "IrBi4Br2", "space_group": "C2/m", "property": "Bader charges", "method": {"name": "r²SCAN+rVV10, with Bader's analysis of the density", "program": "our DFT code", "known_error": "In our tests on over 100 crystals, our DFT code's and VASP's mean charges of an element differed by 0.01 e in the median, and by about 0.3 e at most, in perchlorates, where our DFT code's match a calculation with all the electrons."}, "notes": ["Sites are numbered by element in the order of the structure's list, and are given only where an element's atoms differ by 0.05 e or more.", "A Bader charge is not an oxidation state: in a salt it's usually smaller, and in an alloy it also counts how the atoms share the space.", "Our own script averages the atoms' charges, and gives any maximum of the density on a bond between two like atoms of a non-metal or metalloid to those atoms.", "Electrons between the atoms, as in an electride, count as an atom's unless the density has a maximum there.", "The values leave out spin–orbit coupling.", "The remaining notes are on the crystal's structure and ground state.", "The ground state's two gaps alone don't show whether spin–orbit coupling has inverted the bands."], "caution": "The crystal's structure or ground state is in some doubt; see the notes after the results.", "structure": {"cell": {"a": 16.258, "b": 6.635, "c": 9.915, "beta": 124.6}, "sites": [["Ir", "4g", 0, 0.2114, 0], ["Bi", "4i", 0.082, 0, 0.2919], ["Bi", "4i", 0.1638, 0, 0.0479], ["Bi", "4i", 0.3408, 0, 0.81], ["Bi", "4i", 0.4443, 0, 0.1625], ["Br", "4i", 0.1011, 0, 0.7062], ["Br", "4i", 0.3033, 0, 0.4142]], "relaxed_in": "r²SCAN+rVV10", "starting_structure": "a calculated one, made by putting other elements into a structure from the Materials Project or the Crystallography Open Database and relaxing it with the learned potential PET-OMat"}, "values": {"mean_charges_e": {"Ir": -1.01, "Bi": 0.56, "Br": -0.61}, "charges_of_unlike_sites_e": {"Bi1": 0.78, "Bi2": 0.72, "Bi3": 0.44, "Bi4": 0.3}, "mean_basin_volumes_Å3": {"Ir": 21.3, "Bi": 30.8, "Br": 37.1}}, "ground_state": {"method": "r²SCAN+rVV10", "program": "our DFT code", "energy_above_hull_meV_per_atom": 56, "magnetic_order": "none"}, "notes_on_the_results": {"notes": ["The remaining notes are on the crystal's structure and ground state.", "The crystal's relaxation moved far from the starting structure.", "The ground state's bands, in r²SCAN+rVV10, touch or overlap only slightly, and that functional can close a real gap."]}, "run_times": {"this_property": ["Our DFT code, r²SCAN+rVV10 single point with Bader charges (14 atoms, 192 k-points): 23 s on 16 vCPUs (Intel Xeon)."]}}